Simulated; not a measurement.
{"material": "Ag on O-terminated diamond(001)", "family": "contacts to diamond", "design": {"semiconductor": "diamond", "face": "(001)", "contact": "Ag", "termination": "O"}, "name": "Ag on O-terminated diamond(001)", "semiconductor": "diamond", "semiconductor_face": "(001)", "contact": "Ag", "contact_structure": "fcc", "contact_space_group": "Fm-3m", "spin": "none, so any magnetic order is left out", "terminating_element": "O", "segregated_element": null, "method": "Periodic cells of alternating semiconductor and contact, each with two interfaces and its own orientation of the contact, which takes the strain. The learned potential PET-MAD chose each cell's endings and arrangement. Our DFT code then relaxed all but the semiconductor's middle in r²SCAN (PAW, 480 eV). A barrier joins r²SCAN's Fermi level to the bulk's HSE06 band edges through the electrostatic potential in that middle, with spin–orbit coupling in the valence edge. It and the interface energy are means of the cell's two interfaces. The interface energy is against the bulk semiconductor and the strained contact, whose strain energy is the learned potential's, at the chemical potentials given, which are in the middle of any range that is left free, and against the pure element for any added atoms. That with no reservoir has each cell at the potentials that favour it least, of those that the two crystals allow. A relaxation has settled once its forces are under 0.12 eV/Å and the next step promises under 0.03 eV, or once they are under 0.35 eV/Å and two steps have gained under 0.03 eV.", "check_against_measurements": {"summary": "This method failed its comparison with measurements on such contacts. Against published hole barriers of 38 contacts on bare or terminated diamond, it was 0.62 eV off (root mean square), and 0.31 eV too high on average. The difference between two contacts or terminations was 0.66 eV off, which ties with the 0.67 eV of predicting none. Compounds and interface energies are unchecked. That comparison came before terminated faces were made to keep their order, and a rerun of most of those cases was no better. The calculated gap is 5.30 eV, against a measured 5.47 (as quoted by Baumann and Nemanich, Journal of Applied Physics 83, 2072, 1998). So these values are this method's, and aren't known to be a real contact's.", "properties": {}}, "notes": ["the interface energy includes the added atoms' binding, against their own gas or crystal, so it can be negative", "every interface is clean and at 0 K; the search lets the outer 3 to 4 Å of each crystal mix, which for a reactive metal can take up most or all of the contact, as that may be only 11 Å thick", "the search is short and can miss the lowest arrangement, and the barriers have no image lowering or band bending", "the k-mesh is shifted to leave out the zone's centre, so states at a band's very edge aren't sampled; a negative barrier means that the Fermi level lies in the band, and its size is rough", "VASP supplied the band edges' small steps from the k-mesh to the true extrema, and the spin–orbit shift", "each face has one terminating atom for each of its outer atoms, and the search favoured arrangements that keep that layer on it under the contact"], "electron_barrier_eV": 2.34, "hole_barrier_eV": 2.96, "hse06_band_gap_eV": 5.3, "interface_energy_J_per_m2": -0.89, "interface_energy_with_no_reservoir_J_per_m2": -0.89, "values_are": "means over the cells", "cells_without_a_result": 0, "barrier_standard_error_eV": 0.28, "barrier_standard_error_is": "from these cells' scatter", "chemical_potentials_against_the_elements_eV": {"C": 0.0, "Ag": 0.0}, "cells": [{"contact_face": "(111)", "contact_strains_percent": [0.1, -0.9], "area_angstrom2": 50.7, "formula": "C144Ag42O16", "electron_barrier_eV": 2.71, "hole_barrier_eV": 2.59, "interface_energy_J_per_m2": -1.01, "rough_electron_barriers_at_the_semiconductors_upper_and_lower_faces_from_the_field_in_its_middle_eV": [2.43, 2.99], "k_mesh": [6, 4, 1], "largest_force_eV_per_angstrom": 0.267, "relaxation_settled": true, "thickest_mixed_layer_angstrom": 0.0, "contact_atoms": 42, "contact_atoms_over_3.6_angstrom_from_the_semiconductors": 41, "structure_from_the_learned_potential": {"lattice_angstrom": [[-5.035, 0.0, 0.0], [-2.518, -10.071, 0.0], [-0.791, 1.327, 33.75]], "species": ["Ag", "Ag", "Ag", "Ag", "Ag", "Ag", "Ag", "Ag", "Ag", "Ag", "Ag", "Ag", "Ag", "Ag", "O", "O", "O", "O", "O", "O", "O", "O", "C", "C", "C", "C", "C", "C", "C", "C", "C", "C", "C", "C", "C", "C", "C", "C", "C", "C", "C", "C", "C", "C", "C", "C", "C", "C", "C", "C", "C", "C", "C", "C", "C", "C", "C", "C", "C", "C", "C", "C", "C", "C", "C", "C", "C", "C", "C", "C", "C", "C", "C", "C", "C", "C", "C", "C", "C", "C", "C", "C", "C", "C", "C", "C", "C", "C", "C", "C", "C", "C", "C", "C", "C", "C", "C", "C", "C", "C", "C", "C", "C", "C", "C", "C", "C", "C", "C", "C", "C", "C", "C", "C", "C", "C", "C", "C", "C", "C", "C", "C", "C", "C", "C", "C", "C", "C", "C", "C", "C", "C", "C", "C", "C", "C", "C", "C", "C", "C", "C", "C", "C", "C", "C", "C", "C", "C", "C", "C", "C", "C", "C", "C", "C", "C", "C", "C", "C", "C", "C", "C", "C", "C", "C", "C", "O", "O", "O", "O", "O", "O", "O", "O", "Ag", "Ag", "Ag", "Ag", "Ag", "Ag", "Ag", "Ag", "Ag", "Ag", "Ag", "Ag", "Ag", "Ag", "Ag", "Ag", "Ag", "Ag", "Ag", "Ag", "Ag", "Ag", "Ag", "Ag", "Ag", "Ag", "Ag", "Ag"], "cartesian_positions_angstrom": [[-4.631, -3.455, -12.861], [-4.633, -6.328, -12.86], [-4.63, -9.211, -12.857], [-2.107, -2.013, -12.856], [-4.628, -0.572, -12.853], [-2.106, -7.769, -12.85], [-2.109, -4.892, -12.845], [-3.772, -7.761, -10.545], [-3.772, -2.026, -10.539], [-3.772, -4.89, -10.533], [-1.253, -0.579, -10.519], [-6.288, -9.198, -10.506], [-1.253, -3.438, -10.511], [-6.288, -6.342, -10.499], [-2.504, -5.033, -8.302], [-5.032, -0.003, -8.299], [-2.521, -0.001, -8.299], [-5.048, -5.033, -8.302], [-3.773, -7.549, -7.913], [-1.255, -2.516, -7.921], [-6.29, -7.55, -7.932], [-3.773, -2.521, -7.925], [-2.51, -7.553, -7.097], [-5.043, -7.551, -7.097], [-2.518, -2.522, -7.097], [-5.035, -2.521, -7.097], [-2.524, -5.035, -7.082], [-5.038, -0.001, -7.08], [-5.027, -5.034, -7.085], [-2.513, 0.0, -7.08], [-2.519, -3.771, -6.236], [-5.034, -8.803, -6.24], [-5.034, -3.772, -6.237], [-2.52, -8.806, -6.24], [-2.516, -1.268, -6.242], [-2.52, -6.302, -6.239], [-5.037, -1.268, -6.24], [-5.031, -6.298, -6.239], [-1.259, -3.779, -5.333], [-3.777, -8.815, -5.335], [-3.777, -3.773, -5.333], [-1.259, -1.259, -5.336], [-3.776, -6.294, -5.332], [-6.295, -8.811, -5.338], [-3.776, -1.255, -5.338], [-6.293, -6.298, -5.339], [-6.294, -5.041, -4.452], [-1.258, -0.002, -4.449], [-3.777, -5.034, -4.449], [-3.776, -7.555, -4.448], [-6.294, -7.555, -4.447], [-3.776, 0.003, -4.45], [-1.259, -2.517, -4.448], [-3.776, -2.513, -4.448], [-5.036, -10.071, -3.561], [-5.036, -7.553, -3.561], [-5.036, -5.036, -3.561], [-2.518, -10.071, -3.561], [-2.518, -7.553, -3.561], [-2.518, -5.036, -3.561], [-2.518, -2.518, -3.561], [-5.036, -2.518, -3.561], [-5.036, -8.812, -2.67], [-5.036, -6.294, -2.67], [-5.036, -3.777, -2.67], [-2.518, -8.812, -2.67], [-2.518, -6.294, -2.67], [-2.518, -3.777, -2.67], [-2.518, -1.259, -2.67], [-5.036, -1.259, -2.67], [-1.259, -1.259, -1.78], [-3.777, -8.812, -1.78], [-3.777, -6.294, -1.78], [-3.777, -1.259, -1.78], [-6.294, -8.812, -1.78], [-6.294, -6.294, -1.78], [-1.259, -3.777, -1.78], [-3.777, -3.777, -1.78], [-3.777, -10.071, -0.89], [-3.777, -7.553, -0.89], [-3.777, -5.036, -0.89], [-3.777, 0.0, -0.89], [-6.294, -7.553, -0.89], [-6.294, -5.036, -0.89], [-1.259, -2.518, -0.89], [-3.777, -2.518, -0.89], [-5.036, -2.518, 0.0], [-2.518, -10.071, 0.0], [-2.518, -7.553, 0.0], [-2.518, -2.518, 0.0], [-5.036, -10.071, 0.0], [-5.036, -7.553, 0.0], [-5.036, -5.036, 0.0], [-2.518, -5.036, 0.0], [-5.036, -1.259, 0.89], [-2.518, -8.812, 0.89], [-2.518, -6.294, 0.89], [-2.518, -1.259, 0.89], [-5.036, -8.812, 0.89], [-5.036, -6.294, 0.89], [-5.036, -3.777, 0.89], [-2.518, -3.777, 0.89], [-3.777, -3.777, 1.78], [-3.777, -1.259, 1.78], [-6.294, -8.812, 1.78], [-1.259, -3.777, 1.78], [-1.259, -1.259, 1.78], [-3.777, -8.812, 1.78], [-3.777, -6.294, 1.78], [-6.294, -6.294, 1.78], [-3.777, -2.518, 2.67], [-6.294, -10.071, 2.67], [-6.294, -7.553, 2.67], [-1.259, -2.518, 2.67], [-3.777, -10.071, 2.67], [-3.777, -7.553, 2.67], [-3.777, -5.036, 2.67], [-1.259, -5.036, 2.67], [-2.518, -5.036, 3.561], [-2.518, -2.518, 3.561], [-5.036, -10.071, 3.561], [-5.036, -5.036, 3.561], [-5.036, -2.518, 3.561], [-2.518, -10.071, 3.561], [-2.518, -7.553, 3.561], [-5.036, -7.553, 3.561], [-5.034, -1.259, 4.448], [-2.518, -1.26, 4.448], [-2.52, -8.811, 4.445], [-5.039, -3.776, 4.454], [-2.518, -3.776, 4.454], [-5.038, -6.294, 4.448], [-5.037, -8.813, 4.445], [-2.519, -6.294, 4.448], [-6.297, -8.817, 5.331], [-3.775, -1.262, 5.338], [-1.26, -3.776, 5.345], [-1.258, -1.26, 5.336], [-3.778, -8.816, 5.333], [-6.296, -6.294, 5.336], [-3.778, -6.293, 5.336], [-3.778, -3.772, 5.343], [-3.778, -10.072, 6.218], [-6.297, -7.558, 6.213], [-3.778, 0.001, 6.217], [-3.778, -7.557, 6.214], [-1.26, -2.515, 6.233], [-1.262, -5.038, 6.231], [-3.779, -2.516, 6.236], [-3.78, -5.034, 6.228], [-2.52, -0.001, 7.117], [-5.037, -7.548, 7.116], [-5.035, -0.002, 7.117], [-2.519, -7.549, 7.115], [-5.038, -5.043, 7.127], [-2.523, -5.042, 7.126], [-5.039, -2.52, 7.131], [-2.519, -2.519, 7.13], [-2.517, -8.81, 7.96], [-5.05, -8.809, 7.96], [-5.034, -6.309, 7.983], [-2.522, -6.311, 7.982], [-2.518, -1.244, 7.976], [-5.037, -1.245, 7.978], [-2.522, -3.782, 7.986], [-5.035, -3.782, 7.988], [-1.259, -1.199, 8.805], [-6.293, -6.362, 8.808], [-3.776, -6.35, 8.81], [-3.775, -1.194, 8.798], [-1.259, -3.773, 8.817], [-3.775, -3.788, 8.816], [-2.536, -8.813, 9.176], [-5.051, -8.811, 9.178], [-3.797, -7.856, 11.382], [-3.801, -4.987, 11.408], [-6.314, -9.319, 11.405], [-3.8, -2.121, 11.41], [-1.28, -0.706, 11.416], [-1.282, -3.565, 11.427], [-6.315, -6.418, 11.427], [-2.936, -9.31, 13.734], [-5.45, -7.876, 13.741], [-2.94, -6.438, 13.745], [-2.937, -0.676, 13.749], [-2.94, -3.556, 13.758], [-5.455, -2.119, 13.762], [-5.454, -4.997, 13.767], [-4.598, -9.313, 16.127], [-2.082, -7.877, 16.124], [-4.6, -6.44, 16.131], [-2.086, -2.119, 16.132], [-4.601, -0.68, 16.128], [-2.088, -5.0, 16.131], [-4.603, -3.559, 16.138], [-1.233, -0.683, 18.516], [-6.268, -9.317, 18.514], [-3.749, -7.877, 18.518], [-1.237, -3.562, 18.516], [-3.751, -2.123, 18.52], [-6.27, -6.44, 18.515], [-3.751, -5.001, 18.522]]}, "structure_relaxed_in_r2scan": {"lattice_angstrom": [[-5.035, 0.0, 0.0], [-2.518, -10.071, 0.0], [-0.831, 1.333, 33.81]], "species": ["Ag", "Ag", "Ag", "Ag", "Ag", "Ag", "Ag", "Ag", "Ag", "Ag", "Ag", "Ag", "Ag", "Ag", "O", "O", "O", "O", "O", "O", "O", "O", "C", "C", "C", "C", "C", "C", "C", "C", "C", "C", "C", "C", "C", "C", "C", "C", "C", "C", "C", "C", "C", "C", "C", "C", "C", "C", "C", "C", "C", "C", "C", "C", "C", "C", "C", "C", "C", "C", "C", "C", "C", "C", "C", "C", "C", "C", "C", "C", "C", "C", "C", "C", "C", "C", "C", "C", "C", "C", "C", "C", "C", "C", "C", "C", "C", "C", "C", "C", "C", "C", "C", "C", "C", "C", "C", "C", "C", "C", "C", "C", "C", "C", "C", "C", "C", "C", "C", "C", "C", "C", "C", "C", "C", "C", "C", "C", "C", "C", "C", "C", "C", "C", "C", "C", "C", "C", "C", "C", "C", "C", "C", "C", "C", "C", "C", "C", "C", "C", "C", "C", "C", "C", "C", "C", "C", "C", "C", "C", "C", "C", "C", "C", "C", "C", "C", "C", "C", "C", "C", "C", "C", "C", "C", "C", "O", "O", "O", "O", "O", "O", "O", "O", "Ag", "Ag", "Ag", "Ag", "Ag", "Ag", "Ag", "Ag", "Ag", "Ag", "Ag", "Ag", "Ag", "Ag", "Ag", "Ag", "Ag", "Ag", "Ag", "Ag", "Ag", "Ag", "Ag", "Ag", "Ag", "Ag", "Ag", "Ag"], "cartesian_positions_angstrom": [[-4.62, -3.458, -12.798], [-4.624, -6.323, -12.797], [-4.618, -9.212, -12.798], [-2.095, -2.011, -12.797], [-4.617, -0.568, -12.798], [-2.094, -7.769, -12.789], [-2.105, -4.893, -12.79], [-3.769, -7.761, -10.475], [-3.769, -2.021, -10.47], [-3.767, -4.881, -10.453], [-1.249, -0.594, -10.448], [-6.283, -9.183, -10.435], [-1.25, -3.438, -10.443], [-6.287, -6.343, -10.429], [-2.492, -5.037, -8.338], [-5.028, -0.002, -8.341], [-2.527, -0.002, -8.338], [-5.062, -5.034, -8.341], [-3.777, -7.549, -7.917], [-1.259, -2.518, -7.916], [-6.294, -7.551, -7.917], [-3.778, -2.519, -7.92], [-2.515, -7.555, -7.092], [-5.038, -7.549, -7.091], [-2.518, -2.522, -7.093], [-5.036, -2.52, -7.092], [-2.544, -5.036, -7.104], [-5.044, 0.001, -7.105], [-5.009, -5.035, -7.106], [-2.509, 0.002, -7.102], [-2.524, -3.778, -6.243], [-5.038, -8.808, -6.245], [-5.034, -3.777, -6.243], [-2.52, -8.811, -6.244], [-2.514, -1.262, -6.249], [-2.519, -6.297, -6.245], [-5.036, -1.26, -6.247], [-5.028, -6.292, -6.243], [-1.262, -3.774, -5.341], [-3.78, -8.808, -5.341], [-3.78, -3.769, -5.336], [-1.258, -1.262, -5.341], [-3.773, -6.302, -5.336], [-6.296, -8.81, -5.34], [-3.774, -1.262, -5.346], [-6.292, -6.3, -5.343], [-6.294, -5.037, -4.457], [-1.259, 0.001, -4.455], [-3.777, -5.036, -4.455], [-3.777, -7.556, -4.444], [-6.294, -7.554, -4.447], [-3.777, -0.002, -4.455], [-1.259, -2.517, -4.447], [-3.777, -2.514, -4.446], [-5.036, -10.071, -3.561], [-5.036, -7.553, -3.561], [-5.036, -5.036, -3.561], [-2.518, -10.071, -3.561], [-2.518, -7.553, -3.561], [-2.518, -5.036, -3.561], [-2.518, -2.518, -3.561], [-5.036, -2.518, -3.561], [-5.036, -8.812, -2.67], [-5.036, -6.294, -2.67], [-5.036, -3.777, -2.67], [-2.518, -8.812, -2.67], [-2.518, -6.294, -2.67], [-2.518, -3.777, -2.67], [-2.518, -1.259, -2.67], [-5.036, -1.259, -2.67], [-1.259, -1.259, -1.78], [-3.777, -8.812, -1.78], [-3.777, -6.294, -1.78], [-3.777, -1.259, -1.78], [-6.294, -8.812, -1.78], [-6.294, -6.294, -1.78], [-1.259, -3.777, -1.78], [-3.777, -3.777, -1.78], [-3.777, -10.071, -0.89], [-3.777, -7.553, -0.89], [-3.777, -5.036, -0.89], [-3.777, 0.0, -0.89], [-6.294, -7.553, -0.89], [-6.294, -5.036, -0.89], [-1.259, -2.518, -0.89], [-3.777, -2.518, -0.89], [-5.036, -2.518, 0.0], [-2.518, -10.071, 0.0], [-2.518, -7.553, 0.0], [-2.518, -2.518, 0.0], [-5.036, -10.071, 0.0], [-5.036, -7.553, 0.0], [-5.036, -5.036, 0.0], [-2.518, -5.036, 0.0], [-5.036, -1.259, 0.89], [-2.518, -8.812, 0.89], [-2.518, -6.294, 0.89], [-2.518, -1.259, 0.89], [-5.036, -8.812, 0.89], [-5.036, -6.294, 0.89], [-5.036, -3.777, 0.89], [-2.518, -3.777, 0.89], [-3.777, -3.777, 1.78], [-3.777, -1.259, 1.78], [-6.294, -8.812, 1.78], [-1.259, -3.777, 1.78], [-1.259, -1.259, 1.78], [-3.777, -8.812, 1.78], [-3.777, -6.294, 1.78], [-6.294, -6.294, 1.78], [-3.777, -2.518, 2.67], [-6.294, -10.071, 2.67], [-6.294, -7.553, 2.67], [-1.259, -2.518, 2.67], [-3.777, -10.071, 2.67], [-3.777, -7.553, 2.67], [-3.777, -5.036, 2.67], [-1.259, -5.036, 2.67], [-2.518, -5.036, 3.561], [-2.518, -2.518, 3.561], [-5.036, -10.071, 3.561], [-5.036, -5.036, 3.561], [-5.036, -2.518, 3.561], [-2.518, -10.071, 3.561], [-2.518, -7.553, 3.561], [-5.036, -7.553, 3.561], [-5.033, -1.261, 4.45], [-2.517, -1.261, 4.45], [-2.519, -8.812, 4.453], [-5.038, -3.777, 4.452], [-2.517, -3.777, 4.452], [-5.035, -6.292, 4.449], [-5.036, -8.812, 4.453], [-2.519, -6.292, 4.449], [-6.295, -8.811, 5.346], [-3.775, -1.261, 5.343], [-1.26, -3.776, 5.347], [-1.257, -1.258, 5.34], [-3.777, -8.813, 5.348], [-6.294, -6.295, 5.337], [-3.777, -6.294, 5.34], [-3.777, -3.777, 5.343], [-3.776, -10.074, 6.236], [-6.296, -7.548, 6.231], [-3.776, -0.003, 6.23], [-3.778, -7.551, 6.234], [-1.259, -2.515, 6.236], [-1.259, -5.039, 6.234], [-3.777, -2.52, 6.237], [-3.777, -5.036, 6.235], [-2.52, 0.005, 7.136], [-5.039, -7.558, 7.136], [-5.031, 0.005, 7.136], [-2.517, -7.559, 7.135], [-5.036, -5.039, 7.13], [-2.518, -5.04, 7.13], [-5.036, -2.512, 7.133], [-2.518, -2.513, 7.134], [-2.506, -8.812, 8.009], [-5.054, -8.812, 8.01], [-5.035, -6.31, 7.989], [-2.519, -6.312, 7.989], [-2.516, -1.241, 7.992], [-5.037, -1.241, 7.992], [-2.521, -3.778, 7.989], [-5.031, -3.777, 7.99], [-1.259, -1.221, 8.817], [-6.295, -6.353, 8.812], [-3.778, -6.337, 8.808], [-3.777, -1.215, 8.811], [-1.259, -3.778, 8.807], [-3.776, -3.772, 8.814], [-2.533, -8.814, 9.243], [-5.021, -8.813, 9.244], [-3.768, -7.861, 11.445], [-3.779, -5.005, 11.551], [-6.288, -9.353, 11.442], [-3.776, -2.146, 11.547], [-1.256, -0.724, 11.504], [-1.262, -3.576, 11.558], [-6.291, -6.43, 11.516], [-2.913, -9.319, 13.812], [-5.433, -7.899, 13.817], [-2.929, -6.466, 13.852], [-2.924, -0.675, 13.845], [-2.939, -3.571, 13.901], [-5.452, -2.125, 13.884], [-5.456, -5.016, 13.891], [-4.6, -9.31, 16.212], [-2.084, -7.879, 16.211], [-4.612, -6.442, 16.223], [-2.102, -2.114, 16.234], [-4.61, -0.674, 16.22], [-2.104, -5.003, 16.24], [-4.623, -3.559, 16.247], [-1.233, -0.693, 18.636], [-6.267, -9.326, 18.629], [-3.748, -7.887, 18.63], [-1.245, -3.571, 18.64], [-3.756, -2.132, 18.64], [-6.27, -6.451, 18.637], [-3.758, -5.012, 18.645]]}}, {"contact_face": "(111)", "contact_strains_percent": [4.1, 0.1], "area_angstrom2": 38.0, "formula": "C120Ag30O12", "electron_barrier_eV": 2.61, "hole_barrier_eV": 2.68, "interface_energy_J_per_m2": -0.99, "k_mesh": [6, 4, 1], "largest_force_eV_per_angstrom": 0.321, "relaxation_settled": true, "thickest_mixed_layer_angstrom": 0.0, "contact_atoms": 30, "contact_atoms_over_3.6_angstrom_from_the_semiconductors": 30, "structure_from_the_learned_potential": {"lattice_angstrom": [[-5.035, 0.0, 0.0], [-2.518, -7.553, 0.0], [-2.971, -2.652, 35.242]], "species": ["Ag", "Ag", "Ag", "Ag", "Ag", "Ag", "Ag", "Ag", "Ag", "Ag", "O", "O", "O", "O", "O", "O", "C", "C", "C", "C", "C", "C", "C", "C", "C", "C", "C", "C", "C", "C", "C", "C", "C", "C", "C", "C", "C", "C", "C", "C", "C", "C", "C", "C", "C", "C", "C", "C", "C", "C", "C", "C", "C", "C", "C", "C", "C", "C", "C", "C", "C", "C", "C", "C", "C", "C", "C", "C", "C", "C", "C", "C", "C", "C", "C", "C", "C", "C", "C", "C", "C", "C", "C", "C", "C", "C", "C", "C", "C", "C", "C", "C", "C", "C", "C", "C", "C", "C", "C", "C", "C", "C", "C", "C", "C", "C", "C", "C", "C", "C", "C", "C", "C", "C", "C", "C", "C", "C", "C", "C", "C", "C", "C", "C", "C", "C", "C", "C", "C", "C", "C", "C", "C", "C", "C", "C", "O", "O", "O", "O", "O", "O", "Ag", "Ag", "Ag", "Ag", "Ag", "Ag", "Ag", "Ag", "Ag", "Ag", "Ag", "Ag", "Ag", "Ag", "Ag", "Ag", "Ag", "Ag", "Ag", "Ag"], "cartesian_positions_angstrom": [[-3.01, -6.442, -12.8], [-3.014, -0.405, -12.78], [-5.535, -4.924, -12.778], [-3.008, -3.413, -12.772], [-5.529, -1.917, -12.766], [-3.799, -4.955, -10.519], [-1.281, -0.371, -10.511], [-6.32, -6.444, -10.494], [-3.797, -1.893, -10.483], [-1.28, -3.447, -10.468], [-2.528, -2.523, -8.295], [-5.048, -2.518, -8.301], [-6.291, -4.993, -7.921], [-1.246, -0.041, -7.922], [-3.778, -4.976, -7.922], [-3.764, -0.033, -7.926], [-5.04, -5.025, -7.096], [-2.516, -5.027, -7.099], [-5.023, -0.019, -7.1], [-2.512, -0.009, -7.1], [-2.534, -2.515, -7.078], [-5.035, -2.52, -7.082], [-5.038, -6.293, -6.247], [-2.52, -6.302, -6.251], [-5.034, -1.261, -6.232], [-5.037, -3.783, -6.229], [-2.526, -3.781, -6.235], [-2.517, -1.251, -6.232], [-3.775, -6.296, -5.348], [-6.3, -6.297, -5.346], [-6.303, -3.781, -5.334], [-1.257, -1.261, -5.331], [-3.776, -1.259, -5.332], [-3.778, -3.776, -5.326], [-6.294, -5.041, -4.448], [-1.259, 0.001, -4.449], [-3.776, -5.042, -4.45], [-6.293, -7.552, -4.448], [-1.259, -2.522, -4.449], [-3.777, -2.515, -4.448], [-5.036, -5.036, -3.561], [-5.036, -2.518, -3.561], [-2.518, -5.036, -3.561], [-2.518, -2.518, -3.561], [-2.518, 0.0, -3.561], [0.0, 0.0, -3.561], [-5.036, -3.777, -2.67], [-5.036, -1.259, -2.67], [-2.518, -3.777, -2.67], [-2.518, -1.259, -2.67], [-5.036, -6.294, -2.67], [-2.518, -6.294, -2.67], [-3.777, -6.294, -1.78], [-3.777, -3.777, -1.78], [-6.294, -6.294, -1.78], [-6.294, -3.777, -1.78], [-1.259, -1.259, -1.78], [-3.777, -1.259, -1.78], [-3.777, -5.036, -0.89], [-3.777, -2.518, -0.89], [-6.294, -5.036, -0.89], [-1.259, -2.518, -0.89], [-1.259, 0.0, -0.89], [-3.777, 0.0, -0.89], [-2.518, -7.553, 0.0], [-2.518, -5.036, 0.0], [-5.036, -7.553, 0.0], [-5.036, -5.036, 0.0], [-5.036, -2.518, 0.0], [-2.518, -2.518, 0.0], [-2.518, -6.294, 0.89], [-2.518, -3.777, 0.89], [-5.036, -6.294, 0.89], [-5.036, -3.777, 0.89], [-5.036, -1.259, 0.89], [-2.518, -1.259, 0.89], [-3.777, -1.259, 1.78], [-6.294, -6.294, 1.78], [-1.259, -1.259, 1.78], [-3.777, -6.294, 1.78], [-3.777, -3.777, 1.78], [-1.259, -3.777, 1.78], [-6.294, -7.553, 2.67], [-6.294, -5.036, 2.67], [-3.777, -7.553, 2.67], [-3.777, -5.036, 2.67], [-3.777, -2.518, 2.67], [-1.259, -2.518, 2.67], [-2.518, -2.518, 3.561], [-5.036, -7.553, 3.561], [-5.036, -2.518, 3.561], [-2.518, -7.553, 3.561], [-2.518, -5.036, 3.561], [-5.036, -5.036, 3.561], [-5.037, -6.296, 4.447], [-5.037, -3.775, 4.45], [-5.034, -1.259, 4.448], [-2.518, -3.777, 4.449], [-2.518, -6.294, 4.448], [-2.524, -1.259, 4.448], [-6.296, -6.296, 5.337], [-1.261, -1.255, 5.33], [-3.777, -3.773, 5.339], [-1.26, -3.773, 5.339], [-3.778, -6.292, 5.335], [-3.779, -1.258, 5.34], [-3.781, -0.001, 6.228], [-6.293, -5.036, 6.223], [-1.263, -2.51, 6.223], [-3.781, -7.552, 6.223], [-3.778, -5.034, 6.225], [-3.781, -2.515, 6.229], [-2.518, -5.029, 7.11], [-7.559, -7.553, 7.113], [-5.037, -5.032, 7.113], [-5.038, -7.55, 7.115], [-5.042, -2.514, 7.114], [-2.52, -2.522, 7.114], [-2.517, -6.289, 7.996], [-2.522, -3.778, 8.006], [-5.035, -3.775, 8.001], [-5.037, -6.288, 8.0], [-5.042, -1.256, 8.01], [-2.526, -1.26, 8.004], [-1.258, -3.769, 8.902], [-6.294, -6.296, 8.9], [-3.78, -3.776, 8.906], [-3.776, -6.306, 8.899], [-1.268, -1.258, 8.904], [-3.781, -1.257, 8.908], [-3.788, -5.043, 9.747], [-6.293, -5.034, 9.747], [-3.776, -2.525, 9.761], [-3.778, -7.548, 9.764], [-1.255, -2.522, 9.76], [-6.295, -7.542, 9.761], [-2.512, -2.56, 10.584], [-2.516, -7.503, 10.583], [-5.031, -2.568, 10.586], [-5.035, -7.507, 10.593], [-3.784, -5.04, 10.965], [-6.32, -5.033, 10.964], [-2.536, -6.092, 13.132], [-5.057, -1.533, 13.159], [-5.053, -4.54, 13.159], [-2.537, -3.008, 13.173], [-2.537, -0.036, 13.184], [-1.748, -4.561, 15.432], [-4.258, -6.058, 15.444], [-4.268, -0.016, 15.448], [-4.265, -3.048, 15.451], [-1.745, -1.533, 15.466], [-3.468, -4.559, 17.78], [-5.99, -3.052, 17.781], [-3.477, -1.536, 17.781], [-0.954, -0.023, 17.783], [-5.989, -6.066, 17.778], [-2.678, -6.07, 20.127], [-5.194, -4.561, 20.125], [-2.681, -3.053, 20.123], [-5.204, -1.539, 20.127], [-2.681, -0.024, 20.122]]}, "structure_relaxed_in_r2scan": {"lattice_angstrom": [[-5.035, 0.0, 0.0], [-2.518, -7.553, 0.0], [-2.962, -2.649, 35.204]], "species": ["Ag", "Ag", "Ag", "Ag", "Ag", "Ag", "Ag", "Ag", "Ag", "Ag", "O", "O", "O", "O", "O", "O", "C", "C", "C", "C", "C", "C", "C", "C", "C", "C", "C", "C", "C", "C", "C", "C", "C", "C", "C", "C", "C", "C", "C", "C", "C", "C", "C", "C", "C", "C", "C", "C", "C", "C", "C", "C", "C", "C", "C", "C", "C", "C", "C", "C", "C", "C", "C", "C", "C", "C", "C", "C", "C", "C", "C", "C", "C", "C", "C", "C", "C", "C", "C", "C", "C", "C", "C", "C", "C", "C", "C", "C", "C", "C", "C", "C", "C", "C", "C", "C", "C", "C", "C", "C", "C", "C", "C", "C", "C", "C", "C", "C", "C", "C", "C", "C", "C", "C", "C", "C", "C", "C", "C", "C", "C", "C", "C", "C", "C", "C", "C", "C", "C", "C", "C", "C", "C", "C", "C", "C", "O", "O", "O", "O", "O", "O", "Ag", "Ag", "Ag", "Ag", "Ag", "Ag", "Ag", "Ag", "Ag", "Ag", "Ag", "Ag", "Ag", "Ag", "Ag", "Ag", "Ag", "Ag", "Ag", "Ag"], "cartesian_positions_angstrom": [[-3.023, -6.44, -12.828], [-3.016, -0.419, -12.805], [-5.54, -4.905, -12.807], [-3.003, -3.401, -12.782], [-5.518, -1.918, -12.779], [-3.794, -4.95, -10.554], [-1.271, -0.368, -10.545], [-6.312, -6.439, -10.564], [-3.79, -1.873, -10.49], [-1.278, -3.454, -10.492], [-2.51, -2.51, -8.341], [-5.053, -2.524, -8.343], [-6.307, -4.994, -7.922], [-1.251, -0.031, -7.919], [-3.786, -5.011, -7.926], [-3.773, -0.04, -7.915], [-5.048, -5.024, -7.099], [-2.526, -5.018, -7.096], [-5.03, -0.01, -7.09], [-2.513, -0.011, -7.096], [-2.53, -2.515, -7.107], [-5.025, -2.523, -7.108], [-5.037, -6.293, -6.242], [-2.525, -6.289, -6.24], [-5.031, -1.265, -6.243], [-5.042, -3.776, -6.241], [-2.52, -3.768, -6.238], [-2.52, -1.26, -6.241], [-3.782, -6.291, -5.339], [-6.298, -6.294, -5.342], [-6.298, -3.783, -5.338], [-1.256, -1.255, -5.345], [-3.777, -1.257, -5.337], [-3.782, -3.782, -5.344], [-6.294, -5.036, -4.448], [-1.259, -0.001, -4.453], [-3.777, -5.032, -4.448], [-6.294, -7.553, -4.45], [-1.259, -2.517, -4.46], [-3.777, -2.522, -4.456], [-5.036, -5.036, -3.561], [-5.036, -2.518, -3.561], [-2.518, -5.036, -3.561], [-2.518, -2.518, -3.561], [-2.518, 0.0, -3.561], [0.0, 0.0, -3.561], [-5.036, -3.777, -2.67], [-5.036, -1.259, -2.67], [-2.518, -3.777, -2.67], [-2.518, -1.259, -2.67], [-5.036, -6.294, -2.67], [-2.518, -6.294, -2.67], [-3.777, -6.294, -1.78], [-3.777, -3.777, -1.78], [-6.294, -6.294, -1.78], [-6.294, -3.777, -1.78], [-1.259, -1.259, -1.78], [-3.777, -1.259, -1.78], [-3.777, -5.036, -0.89], [-3.777, -2.518, -0.89], [-6.294, -5.036, -0.89], [-1.259, -2.518, -0.89], [-1.259, 0.0, -0.89], [-3.777, 0.0, -0.89], [-2.518, -7.553, 0.0], [-2.518, -5.036, 0.0], [-5.036, -7.553, 0.0], [-5.036, -5.036, 0.0], [-5.036, -2.518, 0.0], [-2.518, -2.518, 0.0], [-2.518, -6.294, 0.89], [-2.518, -3.777, 0.89], [-5.036, -6.294, 0.89], [-5.036, -3.777, 0.89], [-5.036, -1.259, 0.89], [-2.518, -1.259, 0.89], [-3.777, -1.259, 1.78], [-6.294, -6.294, 1.78], [-1.259, -1.259, 1.78], [-3.777, -6.294, 1.78], [-3.777, -3.777, 1.78], [-1.259, -3.777, 1.78], [-6.294, -7.553, 2.67], [-6.294, -5.036, 2.67], [-3.777, -7.553, 2.67], [-3.777, -5.036, 2.67], [-3.777, -2.518, 2.67], [-1.259, -2.518, 2.67], [-2.518, -2.518, 3.561], [-5.036, -7.553, 3.561], [-5.036, -2.518, 3.561], [-2.518, -7.553, 3.561], [-2.518, -5.036, 3.561], [-5.036, -5.036, 3.561], [-5.036, -6.295, 4.45], [-5.034, -3.776, 4.45], [-5.036, -1.259, 4.451], [-2.52, -3.777, 4.451], [-2.52, -6.294, 4.449], [-2.524, -1.259, 4.45], [-6.297, -6.293, 5.336], [-1.264, -1.261, 5.332], [-3.778, -3.777, 5.34], [-1.259, -3.782, 5.336], [-3.778, -6.288, 5.338], [-3.78, -1.26, 5.34], [-3.78, 0.001, 6.226], [-6.294, -5.038, 6.233], [-1.262, -2.518, 6.221], [-3.778, -7.554, 6.219], [-3.776, -5.033, 6.237], [-3.777, -2.517, 6.229], [-2.516, -5.036, 7.13], [-7.558, -7.552, 7.114], [-5.036, -5.032, 7.128], [-5.035, -7.558, 7.112], [-5.04, -2.512, 7.113], [-2.516, -2.519, 7.118], [-2.513, -6.3, 8.013], [-2.518, -3.773, 8.013], [-5.034, -3.765, 8.007], [-5.035, -6.303, 8.003], [-5.035, -1.255, 8.011], [-2.521, -1.261, 8.01], [-1.255, -3.778, 8.909], [-6.288, -6.288, 8.914], [-3.779, -3.783, 8.911], [-3.779, -6.296, 8.908], [-1.261, -1.262, 8.909], [-3.777, -1.262, 8.914], [-3.8, -5.041, 9.776], [-6.27, -5.033, 9.779], [-3.777, -2.533, 9.764], [-3.773, -7.544, 9.763], [-1.246, -2.53, 9.764], [-6.294, -7.541, 9.763], [-2.511, -2.545, 10.577], [-2.516, -7.51, 10.583], [-5.029, -2.555, 10.598], [-5.033, -7.511, 10.59], [-3.781, -5.044, 11.01], [-6.319, -5.036, 11.013], [-2.511, -6.091, 13.151], [-5.033, -1.524, 13.228], [-5.025, -4.513, 13.156], [-2.51, -3.005, 13.204], [-2.514, -0.033, 13.219], [-1.714, -4.559, 15.439], [-4.231, -6.039, 15.444], [-4.25, 0.007, 15.47], [-4.245, -3.058, 15.468], [-1.734, -1.529, 15.493], [-3.478, -4.552, 17.771], [-6.009, -3.044, 17.774], [-3.506, -1.528, 17.772], [-0.976, -0.01, 17.774], [-5.998, -6.054, 17.768], [-2.711, -6.063, 20.089], [-5.228, -4.559, 20.088], [-2.724, -3.048, 20.085], [-5.256, -1.534, 20.092], [-2.728, -0.021, 20.085]]}}, {"contact_face": "(110)", "contact_strains_percent": [6.2, 0.1], "area_angstrom2": 38.0, "formula": "C120Ag27O12", "electron_barrier_eV": 2.53, "hole_barrier_eV": 2.77, "interface_energy_J_per_m2": -0.95, "k_mesh": [6, 4, 1], "largest_force_eV_per_angstrom": 0.249, "relaxation_settled": true, "thickest_mixed_layer_angstrom": 0.0, "contact_atoms": 27, "contact_atoms_over_3.6_angstrom_from_the_semiconductors": 23, "structure_from_the_learned_potential": {"lattice_angstrom": [[5.035, 0.0, 0.0], [0.0, 7.553, 0.0], [2.144, 2.5, 34.414]], "species": ["Ag", "Ag", "Ag", "Ag", "Ag", "Ag", "Ag", "Ag", "Ag", "O", "O", "O", "O", "O", "O", "C", "C", "C", "C", "C", "C", "C", "C", "C", "C", "C", "C", "C", "C", "C", "C", "C", "C", "C", "C", "C", "C", "C", "C", "C", "C", "C", "C", "C", "C", "C", "C", "C", "C", "C", "C", "C", "C", "C", "C", "C", "C", "C", "C", "C", "C", "C", "C", "C", "C", "C", "C", "C", "C", "C", "C", "C", "C", "C", "C", "C", "C", "C", "C", "C", "C", "C", "C", "C", "C", "C", "C", "C", "C", "C", "C", "C", "C", "C", "C", "C", "C", "C", "C", "C", "C", "C", "C", "C", "C", "C", "C", "C", "C", "C", "C", "C", "C", "C", "C", "C", "C", "C", "C", "C", "C", "C", "C", "C", "C", "C", "C", "C", "C", "C", "C", "C", "C", "C", "C", "O", "O", "O", "O", "O", "O", "Ag", "Ag", "Ag", "Ag", "Ag", "Ag", "Ag", "Ag", "Ag", "Ag", "Ag", "Ag", "Ag", "Ag", "Ag", "Ag", "Ag", "Ag"], "cartesian_positions_angstrom": [[5.014, 2.526, -14.792], [1.669, 0.005, -14.78], [3.324, 5.047, -14.779], [4.198, 0.022, -13.367], [0.797, 5.032, -13.367], [2.498, 2.527, -13.35], [5.016, 2.527, -12.009], [1.694, 0.046, -12.004], [3.301, 5.008, -12.001], [1.261, 6.277, -10.069], [3.78, 6.319, -10.069], [2.53, 3.823, -9.698], [5.048, 1.225, -9.697], [5.043, 3.828, -9.688], [2.524, 1.22, -9.702], [3.781, 1.25, -8.874], [1.268, 3.786, -8.872], [1.272, 1.256, -8.866], [3.774, 3.784, -8.867], [1.263, 6.298, -8.852], [3.779, 6.293, -8.853], [1.264, 2.521, -8.014], [3.778, 2.517, -8.018], [1.269, 0.009, -8.011], [3.773, 5.03, -8.01], [1.255, 5.031, -8.01], [3.785, 0.007, -8.011], [2.521, 2.521, -7.117], [0.002, 2.514, -7.122], [2.513, 5.039, -7.106], [2.527, 7.552, -7.106], [5.032, 5.034, -7.11], [5.046, -0.0, -7.111], [2.523, 1.262, -6.225], [5.035, 3.772, -6.228], [2.518, 3.777, -6.222], [0.001, 6.294, -6.232], [5.034, 1.258, -6.223], [2.517, 6.296, -6.22], [1.261, 1.262, -5.341], [3.782, 6.296, -5.34], [1.255, 3.777, -5.337], [3.778, 3.774, -5.333], [3.777, 1.26, -5.333], [1.256, 6.293, -5.337], [1.259, 5.036, -4.446], [1.261, 2.518, -4.449], [3.775, 5.039, -4.449], [3.779, 7.552, -4.448], [1.257, 0.002, -4.45], [3.775, 2.516, -4.446], [2.518, 0.0, -3.561], [2.518, 2.518, -3.561], [2.518, 5.036, -3.561], [0.0, 0.0, -3.561], [0.0, 2.518, -3.561], [0.0, 5.036, -3.561], [2.518, 1.259, -2.67], [2.518, 3.777, -2.67], [2.518, 6.294, -2.67], [0.0, 1.259, -2.67], [0.0, 3.777, -2.67], [5.036, 6.294, -2.67], [3.777, 6.294, -1.78], [3.777, 1.259, -1.78], [3.777, 3.777, -1.78], [1.259, 6.294, -1.78], [1.259, 1.259, -1.78], [1.259, 3.777, -1.78], [3.777, 7.553, -0.89], [3.777, 2.518, -0.89], [3.777, 5.036, -0.89], [1.259, 7.553, -0.89], [1.259, 2.518, -0.89], [1.259, 5.036, -0.89], [0.0, 5.036, 0.0], [0.0, 0.0, 0.0], [0.0, 2.518, 0.0], [2.518, 5.036, 0.0], [2.518, 0.0, 0.0], [2.518, 2.518, 0.0], [0.0, 6.294, 0.89], [0.0, 1.259, 0.89], [0.0, 3.777, 0.89], [2.518, 6.294, 0.89], [2.518, 1.259, 0.89], [2.518, 3.777, 0.89], [1.259, 3.777, 1.78], [1.259, 6.294, 1.78], [1.259, 1.259, 1.78], [3.777, 3.777, 1.78], [3.777, 6.294, 1.78], [3.777, 1.259, 1.78], [1.259, 5.036, 2.67], [1.259, 7.553, 2.67], [1.259, 2.518, 2.67], [3.777, 5.036, 2.67], [3.777, 7.553, 2.67], [3.777, 2.518, 2.67], [2.518, 2.518, 3.561], [2.518, 5.036, 3.561], [2.518, 0.0, 3.561], [5.036, 2.518, 3.561], [5.036, 5.036, 3.561], [5.036, 0.0, 3.561], [-0.004, 3.776, 4.451], [2.513, 6.294, 4.448], [2.519, 1.261, 4.449], [5.036, 6.295, 4.45], [2.519, 3.775, 4.445], [0.001, 1.258, 4.449], [1.258, 6.292, 5.338], [3.774, 6.294, 5.332], [1.259, 3.772, 5.341], [1.26, 1.26, 5.333], [3.773, 3.776, 5.34], [3.777, 1.26, 5.339], [1.258, 7.554, 6.219], [3.776, 5.035, 6.22], [3.774, 7.546, 6.217], [1.255, 5.039, 6.223], [1.258, 2.513, 6.231], [3.776, 2.522, 6.234], [5.034, 5.038, 7.124], [5.033, 0.015, 7.12], [2.518, 5.024, 7.122], [2.52, 0.0, 7.122], [0.0, 2.53, 7.136], [2.514, 2.513, 7.131], [2.51, 6.288, 7.966], [5.034, 6.306, 7.968], [0.01, 1.259, 7.982], [2.515, 3.779, 7.977], [-0.004, 3.799, 7.993], [2.515, 1.245, 7.982], [3.771, 3.829, 8.816], [1.262, 1.217, 8.812], [1.267, 3.831, 8.806], [3.78, 1.217, 8.804], [2.501, 6.317, 9.181], [5.012, 6.278, 9.187], [2.086, 4.988, 11.128], [0.475, 0.021, 11.127], [3.796, 2.507, 11.129], [1.28, 2.506, 12.473], [2.981, 0.003, 12.491], [4.618, 5.013, 12.491], [2.11, 5.03, 13.907], [0.454, 7.54, 13.908], [3.8, 2.509, 13.917], [1.284, 2.51, 15.351], [2.965, 7.545, 15.353], [4.634, 5.028, 15.352], [3.803, 2.51, 16.772], [0.443, 7.547, 16.771], [2.119, 5.03, 16.768], [1.289, 2.509, 18.186], [2.958, 7.547, 18.186], [4.64, 5.028, 18.187]]}, "structure_relaxed_in_r2scan": {"lattice_angstrom": [[5.035, 0.0, 0.0], [0.0, 7.553, 0.0], [2.138, 2.517, 34.34]], "species": ["Ag", "Ag", "Ag", "Ag", "Ag", "Ag", "Ag", "Ag", "Ag", "O", "O", "O", "O", "O", "O", "C", "C", "C", "C", "C", "C", "C", "C", "C", "C", "C", "C", "C", "C", "C", "C", "C", "C", "C", "C", "C", "C", "C", "C", "C", "C", "C", "C", "C", "C", "C", "C", "C", "C", "C", "C", "C", "C", "C", "C", "C", "C", "C", "C", "C", "C", "C", "C", "C", "C", "C", "C", "C", "C", "C", "C", "C", "C", "C", "C", "C", "C", "C", "C", "C", "C", "C", "C", "C", "C", "C", "C", "C", "C", "C", "C", "C", "C", "C", "C", "C", "C", "C", "C", "C", "C", "C", "C", "C", "C", "C", "C", "C", "C", "C", "C", "C", "C", "C", "C", "C", "C", "C", "C", "C", "C", "C", "C", "C", "C", "C", "C", "C", "C", "C", "C", "C", "C", "C", "C", "O", "O", "O", "O", "O", "O", "Ag", "Ag", "Ag", "Ag", "Ag", "Ag", "Ag", "Ag", "Ag", "Ag", "Ag", "Ag", "Ag", "Ag", "Ag", "Ag", "Ag", "Ag"], "cartesian_positions_angstrom": [[5.015, 2.521, -14.816], [1.662, -0.004, -14.795], [3.338, 5.039, -14.792], [4.179, 0.017, -13.368], [0.819, 5.027, -13.364], [2.499, 2.524, -13.336], [5.016, 2.529, -12.085], [1.663, 0.005, -12.053], [3.336, 5.033, -12.048], [1.242, 6.272, -10.124], [3.788, 6.314, -10.124], [2.519, 3.812, -9.704], [5.037, 1.219, -9.704], [5.032, 3.82, -9.698], [2.512, 1.223, -9.698], [3.775, 1.246, -8.879], [1.261, 3.792, -8.88], [1.26, 1.25, -8.875], [3.768, 3.788, -8.877], [1.27, 6.294, -8.893], [3.763, 6.293, -8.893], [1.26, 2.518, -8.026], [3.772, 2.515, -8.026], [1.26, -0.001, -8.022], [3.774, 5.036, -8.022], [1.257, 5.039, -8.021], [3.775, -0.004, -8.02], [2.517, 2.517, -7.126], [-0.002, 2.517, -7.123], [2.516, 5.028, -7.12], [2.518, 7.558, -7.118], [5.033, 5.034, -7.122], [5.035, 0.006, -7.122], [2.517, 1.261, -6.232], [5.034, 3.778, -6.231], [2.517, 3.772, -6.232], [-0.001, 6.296, -6.24], [5.034, 1.259, -6.228], [2.517, 6.292, -6.232], [1.26, 1.26, -5.34], [3.774, 6.294, -5.344], [1.26, 3.776, -5.34], [3.775, 3.776, -5.34], [3.775, 1.26, -5.34], [1.259, 6.295, -5.344], [1.259, 5.038, -4.45], [1.26, 2.518, -4.45], [3.776, 5.037, -4.45], [3.777, 7.551, -4.45], [1.259, -0.002, -4.45], [3.774, 2.518, -4.45], [2.518, 0.0, -3.561], [2.518, 2.518, -3.561], [2.518, 5.036, -3.561], [0.0, 0.0, -3.561], [0.0, 2.518, -3.561], [0.0, 5.036, -3.561], [2.518, 1.259, -2.67], [2.518, 3.777, -2.67], [2.518, 6.294, -2.67], [0.0, 1.259, -2.67], [0.0, 3.777, -2.67], [5.036, 6.294, -2.67], [3.777, 6.294, -1.78], [3.777, 1.259, -1.78], [3.777, 3.777, -1.78], [1.259, 6.294, -1.78], [1.259, 1.259, -1.78], [1.259, 3.777, -1.78], [3.777, 7.553, -0.89], [3.777, 2.518, -0.89], [3.777, 5.036, -0.89], [1.259, 7.553, -0.89], [1.259, 2.518, -0.89], [1.259, 5.036, -0.89], [0.0, 5.036, 0.0], [0.0, 0.0, 0.0], [0.0, 2.518, 0.0], [2.518, 5.036, 0.0], [2.518, 0.0, 0.0], [2.518, 2.518, 0.0], [0.0, 6.294, 0.89], [0.0, 1.259, 0.89], [0.0, 3.777, 0.89], [2.518, 6.294, 0.89], [2.518, 1.259, 0.89], [2.518, 3.777, 0.89], [1.259, 3.777, 1.78], [1.259, 6.294, 1.78], [1.259, 1.259, 1.78], [3.777, 3.777, 1.78], [3.777, 6.294, 1.78], [3.777, 1.259, 1.78], [1.259, 5.036, 2.67], [1.259, 7.553, 2.67], [1.259, 2.518, 2.67], [3.777, 5.036, 2.67], [3.777, 7.553, 2.67], [3.777, 2.518, 2.67], [2.518, 2.518, 3.561], [2.518, 5.036, 3.561], [2.518, 0.0, 3.561], [5.036, 2.518, 3.561], [5.036, 5.036, 3.561], [5.036, 0.0, 3.561], [0.001, 3.775, 4.449], [2.519, 6.294, 4.452], [2.516, 1.26, 4.449], [5.036, 6.294, 4.453], [2.52, 3.774, 4.448], [-0.0, 1.26, 4.448], [1.26, 6.292, 5.342], [3.777, 6.295, 5.349], [1.261, 3.772, 5.337], [1.258, 1.259, 5.336], [3.777, 3.78, 5.34], [3.775, 1.256, 5.34], [1.26, 7.556, 6.229], [3.78, 5.034, 6.234], [3.776, 7.552, 6.236], [1.26, 5.028, 6.229], [1.26, 2.516, 6.232], [3.777, 2.519, 6.233], [5.038, 5.04, 7.134], [5.039, -0.002, 7.134], [2.514, 5.033, 7.132], [2.514, -0.007, 7.136], [0.003, 2.523, 7.131], [2.518, 2.516, 7.131], [2.503, 6.288, 8.002], [5.055, 6.297, 8.001], [0.003, 1.246, 7.984], [2.512, 3.785, 7.978], [0.006, 3.794, 7.986], [2.516, 1.239, 7.989], [3.775, 3.818, 8.804], [1.255, 1.225, 8.81], [1.267, 3.81, 8.814], [3.779, 1.215, 8.812], [2.551, 6.312, 9.233], [5.026, 6.273, 9.232], [2.112, 5.028, 11.166], [0.44, -0.004, 11.162], [3.795, 2.501, 11.201], [1.278, 2.504, 12.453], [2.958, 0.001, 12.481], [4.633, 5.011, 12.485], [2.116, 5.027, 13.912], [0.44, 7.537, 13.909], [3.798, 2.502, 13.933], [1.282, 2.506, 15.319], [2.958, 7.533, 15.315], [4.635, 5.03, 15.314], [3.801, 2.513, 16.727], [0.441, 7.543, 16.729], [2.117, 5.021, 16.731], [1.282, 2.505, 18.145], [2.959, 7.556, 18.144], [4.635, 5.029, 18.14]]}}, {"contact_face": "(111)", "contact_strains_percent": [5.0, -3.5], "area_angstrom2": 44.4, "formula": "C126Ag36O14", "electron_barrier_eV": 1.51, "hole_barrier_eV": 3.79, "interface_energy_J_per_m2": -0.59, "k_mesh": [6, 4, 1], "largest_force_eV_per_angstrom": 0.345, "relaxation_settled": true, "thickest_mixed_layer_angstrom": 0.0, "contact_atoms": 36, "contact_atoms_over_3.6_angstrom_from_the_semiconductors": 36, "structure_from_the_learned_potential": {"lattice_angstrom": [[2.518, 5.035, 0.0], [-7.553, 2.518, 0.0], [1.537, -3.383, 33.585]], "species": ["Ag", "Ag", "Ag", "Ag", "Ag", "Ag", "Ag", "Ag", "Ag", "Ag", "Ag", "Ag", "O", "O", "O", "O", "O", "O", "O", "C", "C", "C", "C", "C", "C", "C", "C", "C", "C", "C", "C", "C", "C", "C", "C", "C", "C", "C", "C", "C", "C", "C", "C", "C", "C", "C", "C", "C", "C", "C", "C", "C", "C", "C", "C", "C", "C", "C", "C", "C", "C", "C", "C", "C", "C", "C", "C", "C", "C", "C", "C", "C", "C", "C", "C", "C", "C", "C", "C", "C", "C", "C", "C", "C", "C", "C", "C", "C", "C", "C", "C", "C", "C", "C", "C", "C", "C", "C", "C", "C", "C", "C", "C", "C", "C", "C", "C", "C", "C", "C", "C", "C", "C", "C", "C", "C", "C", "C", "C", "C", "C", "C", "C", "C", "C", "C", "C", "C", "C", "C", "C", "C", "C", "C", "C", "C", "C", "C", "C", "C", "C", "C", "C", "C", "C", "O", "O", "O", "O", "O", "O", "O", "Ag", "Ag", "Ag", "Ag", "Ag", "Ag", "Ag", "Ag", "Ag", "Ag", "Ag", "Ag", "Ag", "Ag", "Ag", "Ag", "Ag", "Ag", "Ag", "Ag", "Ag", "Ag", "Ag", "Ag"], "cartesian_positions_angstrom": [[0.177, 4.588, -13.702], [-2.757, 4.588, -13.699], [-4.438, 7.104, -13.697], [-5.691, 4.584, -13.692], [-1.075, 2.064, -13.688], [-4.015, 2.066, -13.689], [-1.32, 3.74, -11.394], [1.603, 3.745, -11.39], [-4.245, 3.736, -11.385], [-3.014, 6.263, -11.379], [0.368, 1.218, -11.373], [-2.582, 1.223, -11.369], [-3.783, 6.291, -8.799], [1.262, 3.774, -8.802], [-6.288, 3.777, -8.792], [-3.754, 3.773, -8.797], [-1.245, 3.774, -8.801], [-1.253, 1.253, -8.799], [-3.79, 1.262, -8.805], [-3.775, 5.032, -7.972], [1.26, 2.516, -7.972], [-6.293, 2.516, -7.976], [-3.77, 2.512, -7.974], [-1.258, 2.511, -7.976], [-1.255, 5.04, -7.98], [1.261, 5.033, -7.975], [-5.033, 5.032, -7.109], [-5.034, 2.513, -7.116], [-2.512, 5.034, -7.116], [2.52, 5.04, -7.116], [0.003, 2.521, -7.114], [-2.513, 2.519, -7.11], [0.007, 5.032, -7.118], [-5.035, 3.77, -6.225], [-2.511, 6.292, -6.226], [0.0, 1.26, -6.223], [-5.031, 6.3, -6.224], [-2.518, 3.776, -6.223], [0.001, 3.779, -6.223], [-2.515, 1.259, -6.226], [-1.26, 1.26, -5.336], [-1.252, 6.29, -5.333], [-1.257, 3.781, -5.335], [-3.779, 3.776, -5.334], [-3.772, 6.295, -5.337], [1.263, 3.78, -5.335], [-6.291, 3.775, -5.34], [-1.258, 2.521, -4.45], [-3.776, 2.516, -4.448], [-3.775, 5.036, -4.449], [-1.258, 5.034, -4.444], [1.255, 5.036, -4.446], [1.258, 2.516, -4.455], [-6.294, 2.518, -4.449], [0.0, 0.0, -3.561], [0.0, 2.518, -3.561], [-5.036, 2.518, -3.561], [-5.036, 5.036, -3.561], [0.0, 5.036, -3.561], [-2.518, 2.518, -3.561], [-2.518, 5.036, -3.561], [0.0, 1.259, -2.67], [0.0, 3.777, -2.67], [-5.036, 3.777, -2.67], [-5.036, 6.294, -2.67], [-2.518, 1.259, -2.67], [-2.518, 3.777, -2.67], [-2.518, 6.294, -2.67], [-3.777, 6.294, -1.78], [-6.294, 3.777, -1.78], [-3.777, 1.259, -1.78], [-3.777, 3.777, -1.78], [1.259, 3.777, -1.78], [-1.259, 1.259, -1.78], [-1.259, 3.777, -1.78], [-6.294, 2.518, -0.89], [1.259, 2.518, -0.89], [-3.777, 2.518, -0.89], [-3.777, 5.036, -0.89], [1.259, 5.036, -0.89], [-1.259, 2.518, -0.89], [-1.259, 5.036, -0.89], [-2.518, 5.036, 0.0], [-5.036, 2.518, 0.0], [0.0, 5.036, 0.0], [-2.518, 2.518, 0.0], [-5.036, 5.036, 0.0], [0.0, 0.0, 0.0], [0.0, 2.518, 0.0], [-2.518, 6.294, 0.89], [-5.036, 3.777, 0.89], [-2.518, 1.259, 0.89], [-2.518, 3.777, 0.89], [-5.036, 6.294, 0.89], [0.0, 1.259, 0.89], [0.0, 3.777, 0.89], [-1.259, 3.777, 1.78], [-3.777, 1.259, 1.78], [1.259, 3.777, 1.78], [-1.259, 1.259, 1.78], [-3.777, 3.777, 1.78], [-3.777, 6.294, 1.78], [-6.294, 3.777, 1.78], [-1.259, 5.036, 2.67], [-3.777, 2.518, 2.67], [1.259, 5.036, 2.67], [-1.259, 2.518, 2.67], [-3.777, 5.036, 2.67], [-6.294, 2.518, 2.67], [1.259, 2.518, 2.67], [0.0, 2.518, 3.561], [0.0, 5.036, 3.561], [-5.036, 5.036, 3.561], [0.0, 0.0, 3.561], [-2.518, 2.518, 3.561], [-2.518, 5.036, 3.561], [-5.036, 2.518, 3.561], [-0.004, 1.261, 4.451], [-2.525, 1.259, 4.45], [-2.521, 3.774, 4.448], [-5.039, 6.294, 4.445], [-2.517, 6.293, 4.449], [-0.002, 3.776, 4.445], [-5.04, 3.779, 4.455], [-3.78, 1.256, 5.34], [1.256, 3.779, 5.331], [-3.781, 6.296, 5.335], [-1.259, 3.774, 5.338], [-6.302, 3.778, 5.342], [-1.263, 1.256, 5.339], [-3.777, 3.778, 5.341], [-1.257, 5.036, 6.234], [-3.774, 2.52, 6.23], [-3.774, 5.038, 6.231], [-1.259, 2.516, 6.23], [-6.296, 2.517, 6.23], [1.259, 2.524, 6.232], [1.259, 5.034, 6.234], [-7.553, 2.518, 7.091], [-5.037, 2.517, 7.086], [0.004, 5.035, 7.096], [-0.003, 2.512, 7.09], [-5.033, 5.038, 7.089], [-2.517, 2.515, 7.094], [-2.517, 5.038, 7.096], [-2.514, 1.254, 7.912], [-5.036, 6.292, 7.917], [-0.009, 1.253, 7.916], [-5.034, 3.774, 7.91], [-2.519, 6.296, 7.926], [-2.525, 3.772, 7.921], [-0.005, 3.769, 7.922], [-1.239, 1.208, 10.483], [-5.844, 3.722, 10.491], [-1.671, 6.248, 10.491], [-2.908, 3.723, 10.505], [-4.61, 6.249, 10.505], [0.017, 3.728, 10.513], [0.272, 2.047, 12.807], [-2.667, 2.047, 12.808], [-4.346, 4.568, 12.813], [-5.608, 2.051, 12.815], [-1.412, 4.571, 12.82], [1.524, 4.572, 12.821], [-5.778, 5.409, 15.17], [-7.038, 2.893, 15.172], [0.095, 5.411, 15.174], [-2.842, 5.41, 15.174], [-1.162, 2.891, 15.167], [-4.099, 2.892, 15.168], [1.541, 4.564, 17.537], [0.278, 2.05, 17.531], [-2.659, 2.049, 17.532], [-5.594, 2.047, 17.535], [-1.397, 4.564, 17.536], [-4.337, 4.566, 17.533]]}, "structure_relaxed_in_r2scan": {"lattice_angstrom": [[2.518, 5.035, 0.0], [-7.553, 2.518, 0.0], [1.502, -3.389, 34.487]], "species": ["Ag", "Ag", "Ag", "Ag", "Ag", "Ag", "Ag", "Ag", "Ag", "Ag", "Ag", "Ag", "O", "O", "O", "O", "O", "O", "O", "C", "C", "C", "C", "C", "C", "C", "C", "C", "C", "C", "C", "C", "C", "C", "C", "C", "C", "C", "C", "C", "C", "C", "C", "C", "C", "C", "C", "C", "C", "C", "C", "C", "C", "C", "C", "C", "C", "C", "C", "C", "C", "C", "C", "C", "C", "C", "C", "C", "C", "C", "C", "C", "C", "C", "C", "C", "C", "C", "C", "C", "C", "C", "C", "C", "C", "C", "C", "C", "C", "C", "C", "C", "C", "C", "C", "C", "C", "C", "C", "C", "C", "C", "C", "C", "C", "C", "C", "C", "C", "C", "C", "C", "C", "C", "C", "C", "C", "C", "C", "C", "C", "C", "C", "C", "C", "C", "C", "C", "C", "C", "C", "C", "C", "C", "C", "C", "C", "C", "C", "C", "C", "C", "C", "C", "C", "O", "O", "O", "O", "O", "O", "O", "Ag", "Ag", "Ag", "Ag", "Ag", "Ag", "Ag", "Ag", "Ag", "Ag", "Ag", "Ag", "Ag", "Ag", "Ag", "Ag", "Ag", "Ag", "Ag", "Ag", "Ag", "Ag", "Ag", "Ag"], "cartesian_positions_angstrom": [[0.199, 4.598, -14.298], [-2.739, 4.598, -14.3], [-4.417, 7.115, -14.3], [-5.677, 4.598, -14.301], [-1.063, 2.082, -14.301], [-3.998, 2.08, -14.3], [-1.306, 3.748, -12.008], [1.632, 3.746, -12.009], [-4.245, 3.748, -12.009], [-2.984, 6.264, -12.01], [0.369, 1.23, -12.014], [-2.565, 1.23, -12.006], [-3.783, 6.291, -8.802], [1.269, 3.775, -8.802], [-6.28, 3.781, -8.801], [-3.776, 3.778, -8.803], [-1.257, 3.775, -8.81], [-1.254, 1.262, -8.808], [-3.766, 1.256, -8.807], [-3.776, 5.036, -7.986], [1.262, 2.519, -7.983], [-6.294, 2.519, -7.995], [-3.776, 2.515, -7.994], [-1.257, 2.518, -7.991], [-1.256, 5.034, -7.993], [1.264, 5.039, -7.995], [-5.032, 5.038, -7.112], [-5.035, 2.521, -7.123], [-2.513, 5.036, -7.12], [2.52, 5.034, -7.121], [0.001, 2.516, -7.117], [-2.517, 2.515, -7.122], [0.006, 5.034, -7.125], [-5.037, 3.775, -6.228], [-2.52, 6.298, -6.231], [0.004, 1.255, -6.229], [-5.034, 6.299, -6.225], [-2.519, 3.774, -6.231], [0.004, 3.778, -6.23], [-2.516, 1.256, -6.229], [-1.256, 1.256, -5.341], [-1.259, 6.294, -5.342], [-1.258, 3.774, -5.344], [-3.776, 3.781, -5.34], [-3.775, 6.296, -5.337], [1.261, 3.772, -5.336], [-6.293, 3.779, -5.338], [-1.259, 2.517, -4.453], [-3.778, 2.519, -4.454], [-3.778, 5.038, -4.448], [-1.259, 5.033, -4.454], [1.261, 5.033, -4.451], [1.259, 2.516, -4.447], [-6.296, 2.521, -4.45], [0.0, 0.0, -3.561], [0.0, 2.518, -3.561], [-5.036, 2.518, -3.561], [-5.036, 5.036, -3.561], [0.0, 5.036, -3.561], [-2.518, 2.518, -3.561], [-2.518, 5.036, -3.561], [0.0, 1.259, -2.67], [0.0, 3.777, -2.67], [-5.036, 3.777, -2.67], [-5.036, 6.294, -2.67], [-2.518, 1.259, -2.67], [-2.518, 3.777, -2.67], [-2.518, 6.294, -2.67], [-3.777, 6.294, -1.78], [-6.294, 3.777, -1.78], [-3.777, 1.259, -1.78], [-3.777, 3.777, -1.78], [1.259, 3.777, -1.78], [-1.259, 1.259, -1.78], [-1.259, 3.777, -1.78], [-6.294, 2.518, -0.89], [1.259, 2.518, -0.89], [-3.777, 2.518, -0.89], [-3.777, 5.036, -0.89], [1.259, 5.036, -0.89], [-1.259, 2.518, -0.89], [-1.259, 5.036, -0.89], [-2.518, 5.036, 0.0], [-5.036, 2.518, 0.0], [0.0, 5.036, 0.0], [-2.518, 2.518, 0.0], [-5.036, 5.036, 0.0], [0.0, 0.0, 0.0], [0.0, 2.518, 0.0], [-2.518, 6.294, 0.89], [-5.036, 3.777, 0.89], [-2.518, 1.259, 0.89], [-2.518, 3.777, 0.89], [-5.036, 6.294, 0.89], [0.0, 1.259, 0.89], [0.0, 3.777, 0.89], [-1.259, 3.777, 1.78], [-3.777, 1.259, 1.78], [1.259, 3.777, 1.78], [-1.259, 1.259, 1.78], [-3.777, 3.777, 1.78], [-3.777, 6.294, 1.78], [-6.294, 3.777, 1.78], [-1.259, 5.036, 2.67], [-3.777, 2.518, 2.67], [1.259, 5.036, 2.67], [-1.259, 2.518, 2.67], [-3.777, 5.036, 2.67], [-6.294, 2.518, 2.67], [1.259, 2.518, 2.67], [0.0, 2.518, 3.561], [0.0, 5.036, 3.561], [-5.036, 5.036, 3.561], [0.0, 0.0, 3.561], [-2.518, 2.518, 3.561], [-2.518, 5.036, 3.561], [-5.036, 2.518, 3.561], [-0.0, 1.259, 4.45], [-2.52, 1.259, 4.454], [-2.518, 3.776, 4.45], [-5.036, 6.293, 4.454], [-2.519, 6.295, 4.455], [0.002, 3.777, 4.452], [-5.033, 3.776, 4.449], [-3.778, 1.258, 5.348], [1.258, 3.776, 5.347], [-3.778, 6.296, 5.348], [-1.258, 3.776, 5.341], [-6.293, 3.776, 5.341], [-1.258, 1.261, 5.345], [-3.776, 3.775, 5.342], [-1.26, 5.031, 6.234], [-3.775, 2.521, 6.234], [-3.776, 5.033, 6.232], [-1.261, 2.521, 6.232], [-6.294, 2.52, 6.234], [1.258, 2.515, 6.232], [1.258, 5.037, 6.233], [-7.554, 2.516, 7.104], [-5.034, 2.518, 7.102], [-0.0, 5.035, 7.104], [-0.001, 2.518, 7.102], [-5.036, 5.034, 7.1], [-2.518, 2.523, 7.105], [-2.518, 5.038, 7.105], [-2.513, 1.262, 7.915], [-5.04, 6.291, 7.919], [0.005, 1.259, 7.916], [-5.033, 3.777, 7.919], [-2.523, 6.298, 7.922], [-2.512, 3.782, 7.925], [-0.016, 3.776, 7.922], [-1.213, 1.222, 10.958], [-5.828, 3.74, 10.949], [-1.632, 6.257, 10.95], [-2.89, 3.739, 10.95], [-4.568, 6.257, 10.948], [0.048, 3.738, 10.949], [0.294, 2.072, 13.234], [-2.646, 2.074, 13.235], [-4.322, 4.59, 13.232], [-5.582, 2.073, 13.232], [-1.384, 4.59, 13.232], [1.553, 4.588, 13.234], [-5.773, 5.404, 15.546], [-7.032, 2.887, 15.545], [0.101, 5.405, 15.544], [-2.835, 5.405, 15.544], [-1.157, 2.887, 15.546], [-4.096, 2.888, 15.546], [1.506, 4.543, 17.878], [0.249, 2.025, 17.88], [-2.689, 2.025, 17.878], [-5.627, 2.026, 17.879], [-1.431, 4.543, 17.878], [-4.368, 4.543, 17.88]]}}], "run_times": ["structure search with the learned potential PET-MAD, 5 runs (138 to 202 atoms): 954 to 1,563 s each on 16 vCPUs (AMD EPYC).", "r²SCAN relaxation in our DFT code, 4 runs (159 to 202 atoms): 337 to 896 s each on 16 vCPUs (Intel Xeon).", "r²SCAN single point in our DFT code, 4 runs (159 to 202 atoms): 417 to 1,499 s each on 16 vCPUs (Intel Xeon)."]}